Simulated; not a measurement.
{"material": "V₃Ge on CdSe(0001)", "family": "metallic compounds on III–V and II–VI semiconductors", "design": {"semiconductor": "CdSe", "face": "(0001)", "contact": "V3Ge"}, "name": "V₃Ge on CdSe(0001)", "semiconductor": "CdSe", "semiconductor_face": "(0001)", "contact": "V3Ge", "contact_structure": "relaxed from COD 1538974", "contact_space_group": "Pm-3n", "spin": "none, so any magnetic order is left out", "terminating_element": null, "segregated_element": null, "method": "Periodic cells of alternating semiconductor and contact, each with two interfaces and its own orientation of the contact, which takes the strain. The learned potential PET-MAD chose each cell's endings and arrangement. Our DFT code then relaxed all but the semiconductor's middle in r²SCAN (PAW, 480 eV). A barrier joins r²SCAN's Fermi level to the bulk's HSE06 band edges through the electrostatic potential in that middle, with spin–orbit coupling in the valence edge. It is the named face's, and the interface energy is the mean of that face's and the opposite one's. The interface energy is against the bulk semiconductor and the strained contact, whose strain energy is the learned potential's, at the chemical potentials given, which are in the middle of any range that is left free, and against the pure element for any added atoms. That with no reservoir has each cell at the potentials that favour it least, of those that the two crystals allow. A relaxation has settled once its forces are under 0.12 eV/Å and the next step promises under 0.03 eV, or once they are under 0.35 eV/Å and two steps have gained under 0.03 eV.", "check_against_measurements": {"summary": "This method failed its comparison with measurements on such contacts. Against 47 published barriers of cleanly laid contacts on III–V crystals, nearly all pure metals and two on an antimony-covered face, it was 0.30 eV off (root mean square), and 0.19 eV too low on average. The difference between two contacts on one crystal was 0.22 eV off, which is worse than the 0.17 eV of predicting none, though the difference between two semiconductors under one metal did beat that. These compounds, the ordered alloys and interface energies are unchecked. So these values are this method's, and aren't known to be a real contact's.", "properties": {}}, "notes": ["with one cell, the barrier is that of the arrangement found, and another search could give a different one", "on this polar face the barrier is rough, as the potential's slope in the semiconductor's middle is followed in a straight line to the face", "every interface is clean and at 0 K; the search lets the outer 3 to 4 Å of each crystal mix, which for a reactive metal can take up most or all of the contact, as that may be only 11 Å thick", "the search is short and can miss the lowest arrangement, and the barriers have no image lowering or band bending", "the k-mesh is shifted to leave out the zone's centre, so states at a band's very edge aren't sampled; a negative barrier means that the Fermi level lies in the band, and its size is rough", "VASP supplied the band edges' small steps from the k-mesh to the true extrema, and the spin–orbit shift", "the search could add or remove outer atoms, so the element that meets the contact needn't be the one that usually ends this face", "the comparison with measurements above has no II–VI crystal; in a separate one, electron barriers on ZnS, ZnTe and CdTe were nearly 0.4 eV too low"], "caution": "Some of these results are doubtful; see the notes after them.", "electron_barrier_eV": -0.59, "hole_barrier_eV": 2.01, "hse06_band_gap_eV": 1.41, "interface_energy_J_per_m2": 0.59, "interface_energy_with_no_reservoir_J_per_m2": 1.23, "values_are": "means over the cells", "cells_without_a_result": 0, "barrier_standard_error_eV": 0.14, "barrier_standard_error_is": "from the 0.14 eV by which such a contact's cells usually scatter", "chemical_potentials_against_the_elements_eV": {"Cd": -0.76, "Se": -0.76, "V": -0.26, "Ge": -0.77}, "cells": [{"contact_face": "(111)", "contact_strains_percent": [-0.9, -0.9], "area_angstrom2": 114.5, "formula": "Cd48Ge27Se57V90", "electron_barrier_eV": -0.59, "hole_barrier_eV": 2.01, "interface_energy_J_per_m2": 0.59, "rough_electron_barrier_at_the_opposite_face_eV": 0.36, "depth_of_the_deepest_atom_whose_bonding_differs_from_the_bulks_angstrom": 3.6, "k_mesh": [4, 4, 1], "largest_force_eV_per_angstrom": 0.102, "relaxation_settled": true, "thickest_mixed_layer_angstrom": 0.0, "contact_atoms": 117, "contact_atoms_over_3.6_angstrom_from_the_semiconductors": 75, "structure_from_the_learned_potential": {"lattice_angstrom": [[-2.173, 11.292, 0.0], [-8.692, -7.528, 0.0], [-3.78, 0.793, 39.786]], "species": ["V", "V", "V", "V", "V", "V", "V", "V", "V", "Ge", "Ge", "Ge", "V", "V", "V", "V", "V", "V", "V", "V", "V", "Ge", "Ge", "Ge", "V", "V", "V", "V", "V", "V", "V", "V", "V", "Se", "Se", "Se", "Se", "Se", "Se", "Se", "Cd", "Cd", "Cd", "Cd", "Cd", "Cd", "Se", "Se", "Se", "Se", "Se", "Se", "Se", "Cd", "Cd", "Cd", "Cd", "Cd", "Cd", "Cd", "Se", "Se", "Se", "Se", "Se", "Se", "Se", "Cd", "Cd", "Cd", "Cd", "Cd", "Cd", "Cd", "Se", "Se", "Se", "Se", "Se", "Se", "Se", "Cd", "Cd", "Cd", "Cd", "Cd", "Cd", "Cd", "Se", "Se", "Se", "Se", "Se", "Se", "Se", "Cd", "Cd", "Cd", "Cd", "Cd", "Cd", "Cd", "Se", "Se", "Se", "Se", "Se", "Se", "Se", "Cd", "Cd", "Cd", "Cd", "Cd", "Cd", "Cd", "Se", "Se", "Se", "Se", "Se", "Se", "Se", "Cd", "Cd", "Cd", "Cd", "Cd", "Cd", "Cd", "Se", "Se", "Se", "Se", "Se", "Se", "Se", "Se", "V", "V", "V", "V", "V", "V", "V", "V", "V", "Ge", "Ge", "Ge", "V", "V", "V", "V", "V", "V", "V", "V", "V", "Ge", "Ge", "Ge", "V", "V", "V", "V", "V", "V", "V", "V", "V", "Ge", "Ge", "Ge", "V", "V", "V", "V", "V", "V", "V", "V", "V", "Ge", "Ge", "Ge", "V", "V", "V", "V", "V", "V", "V", "V", "V", "Ge", "Ge", "Ge", "V", "V", "V", "V", "V", "V", "V", "V", "V", "Ge", "Ge", "Ge", "V", "V", "V", "V", "V", "V", "V", "V", "V", "Ge", "Ge", "Ge"], "cartesian_positions_angstrom": [[-8.695, 0.795, -16.876], [-8.722, 5.136, -16.844], [-1.604, -0.872, -16.823], [-6.506, 7.067, -16.799], [-8.143, -2.126, -16.817], [-4.369, 0.101, -16.791], [-2.213, 6.378, -16.786], [-5.94, 4.199, -16.789], [-2.174, 2.015, -16.777], [-6.306, 1.718, -16.126], [-8.528, -4.606, -16.067], [-4.194, 7.941, -16.022], [-6.698, -0.739, -15.485], [-8.295, 3.207, -15.499], [-1.901, 8.937, -15.467], [-6.223, -3.639, -15.407], [-0.12, 0.46, -15.422], [-1.824, 4.437, -15.362], [-4.027, 2.68, -15.347], [-4.447, 5.466, -15.342], [-4.012, -1.813, -15.317], [-9.21, -0.796, -14.943], [-7.051, 5.478, -14.924], [-2.693, 0.382, -14.909], [-7.995, 1.234, -14.229], [-7.207, -5.808, -14.086], [-5.21, 0.577, -14.046], [-8.138, -3.036, -14.022], [-2.908, 6.804, -13.982], [-3.804, 9.572, -13.982], [-5.867, 3.331, -13.973], [-1.446, 2.471, -13.971], [-5.793, 7.574, -13.892], [-9.906, 2.895, -13.571], [-5.858, -1.978, -13.506], [-1.657, 4.827, -12.916], [-3.766, 2.301, -12.893], [-4.754, 5.5, -12.876], [-6.739, 1.492, -12.234], [-8.284, -4.848, -12.189], [-9.596, 0.037, -11.881], [-3.543, -0.981, -11.941], [-0.964, 0.211, -11.735], [-7.568, 4.348, -11.827], [-5.031, -3.902, -11.422], [-3.8, 8.086, -11.591], [-4.317, -0.046, -9.505], [-8.739, -0.06, -9.359], [0.0, 0.004, -9.291], [-6.589, 3.801, -9.36], [-2.192, 3.721, -9.523], [-6.48, -3.754, -9.237], [-4.286, 7.508, -9.106], [-8.82, -4.974, -8.43], [-2.12, 6.059, -8.386], [-6.461, -1.221, -8.443], [-8.677, 2.438, -8.417], [-2.203, -1.209, -8.37], [-4.278, 2.543, -8.49], [-6.529, 6.226, -8.345], [-8.692, -5.018, -5.757], [-2.173, 6.273, -5.757], [-6.519, -1.255, -5.757], [-8.692, 2.509, -5.757], [-2.173, -1.255, -5.757], [-4.346, 2.509, -5.757], [-6.519, 6.273, -5.757], [-6.519, -3.764, -4.877], [-8.692, 0.0, -4.877], [-4.346, 0.0, -4.877], [-6.519, 3.764, -4.877], [0.0, 0.0, -4.877], [-2.173, 3.764, -4.877], [-4.346, 7.528, -4.877], [-6.519, -3.764, -2.212], [-8.692, 0.0, -2.212], [-4.346, 0.0, -2.212], [-6.519, 3.764, -2.212], [0.0, 0.0, -2.212], [-2.173, 3.764, -2.212], [-4.346, 7.528, -2.212], [-8.692, -5.018, -1.332], [-2.173, 6.273, -1.332], [-6.519, -1.255, -1.332], [-8.692, 2.509, -1.332], [-2.173, -1.255, -1.332], [-4.346, 2.509, -1.332], [-6.519, 6.273, -1.332], [-8.692, -5.018, 1.332], [-2.173, 6.273, 1.332], [-6.519, -1.255, 1.332], [-8.692, 2.509, 1.332], [-2.173, -1.255, 1.332], [-4.346, 2.509, 1.332], [-6.519, 6.273, 1.332], [-6.519, -3.764, 2.212], [-8.692, 0.0, 2.212], [-4.346, 0.0, 2.212], [-6.519, 3.764, 2.212], [0.0, 0.0, 2.212], [-2.173, 3.764, 2.212], [-4.346, 7.528, 2.212], [-6.519, -3.764, 4.877], [-8.692, 0.0, 4.877], [-4.346, 0.0, 4.877], [-6.519, 3.764, 4.877], [0.0, 0.0, 4.877], [-2.173, 3.764, 4.877], [-4.346, 7.528, 4.877], [-8.692, -5.018, 5.757], [-2.173, 6.273, 5.757], [-6.519, -1.255, 5.757], [-8.692, 2.509, 5.757], [-2.173, -1.255, 5.757], [-4.346, 2.509, 5.757], [-6.519, 6.273, 5.757], [-8.69, -5.027, 8.484], [-2.12, 6.359, 8.507], [-6.636, -1.217, 8.396], [-8.598, 2.58, 8.395], [-2.28, -1.257, 8.507], [-4.33, 2.383, 8.396], [-6.47, 6.169, 8.505], [-4.351, 7.522, 9.228], [-0.015, -0.049, 9.105], [-2.202, 3.79, 9.092], [-6.476, -3.761, 9.098], [-8.68, 0.155, 9.388], [-6.392, 3.661, 9.388], [-4.496, -0.072, 9.383], [-5.851, -2.913, 11.562], [-3.245, 3.86, 11.56], [-10.413, 2.728, 11.557], [-6.268, 3.15, 12.136], [-4.949, 0.059, 12.136], [-8.288, 0.468, 12.133], [-4.337, 7.5, 12.681], [-8.679, -5.047, 12.843], [-6.925, -1.343, 13.28], [-4.073, 2.153, 13.28], [-8.52, 2.866, 13.283], [-1.851, 8.392, 13.302], [-4.796, 4.903, 13.304], [-4.169, -2.097, 13.306], [-1.937, 4.192, 13.502], [-0.496, -0.074, 13.497], [-6.216, -4.214, 13.5], [-9.398, -1.321, 14.199], [-2.854, -0.002, 14.198], [-7.268, 5.002, 14.197], [-5.913, 2.738, 14.644], [-8.116, 0.979, 14.647], [-5.494, -0.045, 14.644], [-3.743, 9.054, 14.663], [-3.285, 6.21, 14.664], [-5.977, 7.231, 14.667], [-8.064, -3.492, 14.759], [-1.642, 2.235, 14.762], [-7.642, -6.36, 14.758], [-3.64, 3.735, 15.397], [-5.766, -2.513, 15.396], [-10.114, 2.45, 15.398], [-4.003, 1.24, 16.084], [-7.746, -0.954, 16.087], [-7.77, 3.383, 16.083], [-1.815, 7.506, 16.088], [-5.585, 5.31, 16.084], [-3.429, -1.617, 16.083], [-1.268, 4.641, 16.159], [-6.167, -5.02, 16.158], [-1.216, 0.289, 16.158], [-6.506, 1.222, 16.756], [-8.678, -5.048, 16.815], [-4.334, 7.497, 16.742], [-9.589, 4.036, 17.479], [-3.088, 5.314, 17.47], [-5.252, -0.971, 17.459], [-9.032, 1.233, 17.458], [-2.528, 2.493, 17.477], [-4.674, -3.781, 17.469], [-3.064, 9.666, 17.47], [-5.233, 3.407, 17.459], [-7.396, -2.854, 17.483], [-2.897, -0.029, 18.146], [-7.224, 4.975, 18.148], [-9.397, -1.275, 18.152], [-0.528, 0.915, 18.87], [-4.871, 5.944, 18.843], [-7.038, -0.324, 18.856], [-2.72, 7.808, 18.841], [-4.898, 1.536, 18.855], [-7.045, -4.74, 18.871], [-7.569, 2.459, 18.858], [-1.065, 3.737, 18.872], [-3.238, -2.555, 18.842], [-10.115, 2.473, 19.539], [-3.616, 3.736, 19.542], [-5.779, -2.54, 19.548], [-2.334, 1.538, 20.213], [-6.696, 6.535, 20.233], [-8.854, 0.27, 20.233], [-1.802, -1.286, 20.207], [-6.153, 3.742, 20.234], [-8.318, -2.518, 20.237], [-4.507, -0.344, 20.22], [-8.833, 4.675, 20.237], [-2.328, 5.93, 20.23], [-6.499, 1.22, 20.95], [-8.66, -5.039, 20.939], [-4.343, 7.486, 20.93], [-4.136, 2.173, 21.616], [-6.297, -4.099, 21.646], [-1.961, 8.428, 21.595], [-4.173, -2.223, 21.625], [-8.486, 2.8, 21.61], [-1.981, 4.064, 21.615], [-0.339, -0.033, 21.594], [-4.697, 4.967, 21.629], [-6.868, -1.308, 21.645], [-2.881, -0.021, 22.272], [-7.221, 4.982, 22.336], [-9.398, -1.284, 22.322]]}, "structure_relaxed_in_r2scan": {"lattice_angstrom": [[-2.173, 11.292, 0.0], [-8.692, -7.528, 0.0], [-3.779, 0.794, 39.769]], "species": ["V", "V", "V", "V", "V", "V", "V", "V", "V", "Ge", "Ge", "Ge", "V", "V", "V", "V", "V", "V", "V", "V", "V", "Ge", "Ge", "Ge", "V", "V", "V", "V", "V", "V", "V", "V", "V", "Se", "Se", "Se", "Se", "Se", "Se", "Se", "Cd", "Cd", "Cd", "Cd", "Cd", "Cd", "Se", "Se", "Se", "Se", "Se", "Se", "Se", "Cd", "Cd", "Cd", "Cd", "Cd", "Cd", "Cd", "Se", "Se", "Se", "Se", "Se", "Se", "Se", "Cd", "Cd", "Cd", "Cd", "Cd", "Cd", "Cd", "Se", "Se", "Se", "Se", "Se", "Se", "Se", "Cd", "Cd", "Cd", "Cd", "Cd", "Cd", "Cd", "Se", "Se", "Se", "Se", "Se", "Se", "Se", "Cd", "Cd", "Cd", "Cd", "Cd", "Cd", "Cd", "Se", "Se", "Se", "Se", "Se", "Se", "Se", "Cd", "Cd", "Cd", "Cd", "Cd", "Cd", "Cd", "Se", "Se", "Se", "Se", "Se", "Se", "Se", "Cd", "Cd", "Cd", "Cd", "Cd", "Cd", "Cd", "Se", "Se", "Se", "Se", "Se", "Se", "Se", "Se", "V", "V", "V", "V", "V", "V", "V", "V", "V", "Ge", "Ge", "Ge", "V", "V", "V", "V", "V", "V", "V", "V", "V", "Ge", "Ge", "Ge", "V", "V", "V", "V", "V", "V", "V", "V", "V", "Ge", "Ge", "Ge", "V", "V", "V", "V", "V", "V", "V", "V", "V", "Ge", "Ge", "Ge", "V", "V", "V", "V", "V", "V", "V", "V", "V", "Ge", "Ge", "Ge", "V", "V", "V", "V", "V", "V", "V", "V", "V", "Ge", "Ge", "Ge", "V", "V", "V", "V", "V", "V", "V", "V", "V", "Ge", "Ge", "Ge"], "cartesian_positions_angstrom": [[-8.685, 0.809, -16.842], [-8.767, 5.128, -16.822], [-1.589, -0.867, -16.816], [-6.503, 7.065, -16.772], [-8.145, -2.15, -16.786], [-4.382, 0.114, -16.777], [-2.22, 6.368, -16.803], [-5.93, 4.195, -16.819], [-2.19, 2.021, -16.79], [-6.299, 1.732, -16.157], [-8.558, -4.599, -16.097], [-4.188, 7.93, -16.07], [-6.71, -0.718, -15.477], [-8.287, 3.218, -15.506], [-1.906, 8.925, -15.473], [-6.251, -3.667, -15.391], [-0.127, 0.474, -15.431], [-1.84, 4.455, -15.388], [-4.019, 2.673, -15.363], [-4.462, 5.451, -15.384], [-3.964, -1.813, -15.311], [-9.226, -0.8, -14.951], [-7.062, 5.445, -14.954], [-2.693, 0.387, -14.918], [-7.948, 1.208, -14.242], [-7.22, -5.736, -14.111], [-5.236, 0.558, -14.058], [-8.134, -3.036, -14.022], [-2.942, 6.802, -14.01], [-3.816, 9.533, -14.006], [-5.894, 3.286, -13.994], [-1.431, 2.482, -13.983], [-5.794, 7.586, -13.918], [-9.897, 2.881, -13.58], [-5.814, -1.977, -13.516], [-1.663, 4.816, -12.923], [-3.786, 2.266, -12.9], [-4.798, 5.502, -12.926], [-6.735, 1.454, -12.217], [-8.254, -4.787, -12.165], [-9.607, 0.046, -11.929], [-3.51, -0.976, -11.947], [-0.98, 0.308, -11.818], [-7.577, 4.407, -11.847], [-5.004, -3.909, -11.431], [-3.818, 8.05, -11.596], [-4.314, -0.037, -9.474], [-8.738, -0.053, -9.36], [-0.009, 0.008, -9.318], [-6.58, 3.78, -9.348], [-2.185, 3.723, -9.487], [-6.474, -3.75, -9.211], [-4.294, 7.506, -9.082], [-8.8, -4.983, -8.45], [-2.115, 6.081, -8.401], [-6.47, -1.21, -8.458], [-8.696, 2.45, -8.436], [-2.197, -1.204, -8.38], [-4.283, 2.536, -8.504], [-6.526, 6.21, -8.353], [-8.692, -5.018, -5.757], [-2.173, 6.273, -5.757], [-6.519, -1.255, -5.757], [-8.692, 2.509, -5.757], [-2.173, -1.255, -5.757], [-4.346, 2.509, -5.757], [-6.519, 6.273, -5.757], [-6.519, -3.764, -4.877], [-8.692, 0.0, -4.877], [-4.346, 0.0, -4.877], [-6.519, 3.764, -4.877], [0.0, 0.0, -4.877], [-2.173, 3.764, -4.877], [-4.346, 7.528, -4.877], [-6.519, -3.764, -2.212], [-8.692, 0.0, -2.212], [-4.346, 0.0, -2.212], [-6.519, 3.764, -2.212], [0.0, 0.0, -2.212], [-2.173, 3.764, -2.212], [-4.346, 7.528, -2.212], [-8.692, -5.018, -1.332], [-2.173, 6.273, -1.332], [-6.519, -1.255, -1.332], [-8.692, 2.509, -1.332], [-2.173, -1.255, -1.332], [-4.346, 2.509, -1.332], [-6.519, 6.273, -1.332], [-8.692, -5.018, 1.332], [-2.173, 6.273, 1.332], [-6.519, -1.255, 1.332], [-8.692, 2.509, 1.332], [-2.173, -1.255, 1.332], [-4.346, 2.509, 1.332], [-6.519, 6.273, 1.332], [-6.519, -3.764, 2.212], [-8.692, 0.0, 2.212], [-4.346, 0.0, 2.212], [-6.519, 3.764, 2.212], [0.0, 0.0, 2.212], [-2.173, 3.764, 2.212], [-4.346, 7.528, 2.212], [-6.519, -3.764, 4.877], [-8.692, 0.0, 4.877], [-4.346, 0.0, 4.877], [-6.519, 3.764, 4.877], [0.0, 0.0, 4.877], [-2.173, 3.764, 4.877], [-4.346, 7.528, 4.877], [-8.692, -5.018, 5.757], [-2.173, 6.273, 5.757], [-6.519, -1.255, 5.757], [-8.692, 2.509, 5.757], [-2.173, -1.255, 5.757], [-4.346, 2.509, 5.757], [-6.519, 6.273, 5.757], [-8.691, -5.028, 8.455], [-2.116, 6.369, 8.476], [-6.643, -1.22, 8.385], [-8.593, 2.587, 8.384], [-2.288, -1.26, 8.476], [-4.322, 2.377, 8.383], [-6.459, 6.167, 8.474], [-4.346, 7.524, 9.234], [-0.025, -0.045, 9.13], [-2.19, 3.799, 9.118], [-6.474, -3.775, 9.12], [-8.681, 0.163, 9.416], [-6.379, 3.665, 9.414], [-4.499, -0.08, 9.41], [-5.84, -2.919, 11.548], [-3.245, 3.878, 11.548], [-10.433, 2.724, 11.545], [-6.307, 3.195, 12.141], [-4.897, 0.07, 12.14], [-8.308, 0.42, 12.143], [-4.334, 7.498, 12.7], [-8.678, -5.045, 12.86], [-6.911, -1.352, 13.341], [-4.068, 2.164, 13.343], [-8.537, 2.862, 13.341], [-1.856, 8.41, 13.32], [-4.779, 4.896, 13.321], [-4.184, -2.099, 13.322], [-1.996, 4.186, 13.528], [-0.462, -0.114, 13.525], [-6.2, -4.165, 13.52], [-9.403, -1.324, 14.226], [-2.85, -0.009, 14.23], [-7.265, 5.012, 14.224], [-5.918, 2.761, 14.671], [-8.132, 0.963, 14.674], [-5.469, -0.054, 14.669], [-3.728, 9.083, 14.646], [-3.262, 6.18, 14.649], [-6.01, 7.227, 14.65], [-8.074, -3.461, 14.761], [-1.661, 2.21, 14.762], [-7.608, -6.368, 14.755], [-3.646, 3.73, 15.44], [-5.766, -2.507, 15.434], [-10.106, 2.447, 15.436], [-4.02, 1.243, 16.092], [-7.734, -0.944, 16.093], [-7.763, 3.37, 16.087], [-1.811, 7.509, 16.096], [-5.58, 5.306, 16.091], [-3.434, -1.623, 16.092], [-1.273, 4.618, 16.147], [-6.178, -5.002, 16.15], [-1.194, 0.291, 16.149], [-6.506, 1.221, 16.78], [-8.676, -5.047, 16.815], [-4.33, 7.496, 16.747], [-9.573, 4.053, 17.462], [-3.074, 5.326, 17.473], [-5.247, -0.968, 17.465], [-9.031, 1.224, 17.462], [-2.515, 2.473, 17.468], [-4.666, -3.793, 17.465], [-3.08, 9.67, 17.466], [-5.241, 3.411, 17.466], [-7.418, -2.852, 17.474], [-2.892, -0.031, 18.138], [-7.225, 4.979, 18.145], [-9.4, -1.278, 18.152], [-0.537, 0.92, 18.853], [-4.88, 5.934, 18.834], [-7.052, -0.325, 18.858], [-2.709, 7.808, 18.84], [-4.896, 1.518, 18.85], [-7.044, -4.744, 18.861], [-7.572, 2.466, 18.855], [-1.07, 3.742, 18.861], [-3.241, -2.546, 18.829], [-10.12, 2.483, 19.528], [-3.613, 3.727, 19.534], [-5.781, -2.54, 19.546], [-2.339, 1.523, 20.215], [-6.678, 6.54, 20.229], [-8.856, 0.285, 20.236], [-1.8, -1.29, 20.198], [-6.151, 3.728, 20.232], [-8.325, -2.525, 20.238], [-4.508, -0.337, 20.216], [-8.848, 4.696, 20.225], [-2.348, 5.925, 20.231], [-6.5, 1.211, 20.943], [-8.68, -5.035, 20.931], [-4.339, 7.495, 20.926], [-4.147, 2.154, 21.615], [-6.314, -4.113, 21.623], [-1.969, 8.426, 21.589], [-4.158, -2.211, 21.62], [-8.482, 2.798, 21.581], [-1.968, 4.074, 21.606], [-0.362, -0.022, 21.588], [-4.704, 4.981, 21.6], [-6.894, -1.306, 21.644], [-2.88, -0.028, 22.257], [-7.221, 4.979, 22.291], [-9.407, -1.279, 22.309]]}}], "notes_on_the_results": {"notes": ["in cell 1 the two interfaces together are rich in the semiconductor's anions, as the search could choose among a face's endings and add atoms; a real contact with fewer to draw on could have another barrier", "at electron barriers under 0.16 eV the Fermi level is inside r²SCAN's own conduction band, whose electrons may hold the barrier up", "the search could add or remove atoms at the chemical potentials given, as if from a reservoir, and the interface energy includes what that gained; had the two crystals been their only source, with pure elements left over, the same cells would give 1.23 J/m², or less if those elements reacted in turn", "the calculated gap is 0.2 to 0.4 eV narrower than the measured one"]}, "run_times": ["structure search with the learned potential PET-MAD (222 atoms): 1,576 s on 16 vCPUs (AMD EPYC).", "r²SCAN relaxation in our DFT code (222 atoms): 258 s on 60 vCPUs (AMD EPYC).", "r²SCAN single point in our DFT code (222 atoms): 1,590 s on 60 vCPUs (AMD EPYC)."]}